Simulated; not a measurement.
{"material": "amorphous As₁₈Ge₉Te₇₃", "family": "selector and phase-change alloys", "design": {"base": "Te", "second": "As", "second_percent": 18, "third": "Ge", "third_percent": 9, "fourth": null, "fourth_percent": 0}, "nominal_atomic_percent": {"As": 18.0, "Ge": 9.0, "Te": 73.0}, "method": "One cell of this glass, which learned potentials quenched from the melt and DFT then relaxed. One cell's values scatter about the glass's. The melts were cooled under a load, which was chosen to bring six trial glasses near their measured densities. So fast a quench leaves more disorder than a real glass has, and the composition may really crystallise or unmix. VASP then calculated the cells in r²SCAN+rVV10 at one k-point, without spin. A cell counts as relaxed if no force is over 0.15 eV/Å. A learned potential proposes how the ions follow a strain or a field, and directions in which it slides are pinned. That can leave one cell's modulus a fifth too high. The moduli are Voigt's averages, an upper bound. Neighbours are counted within 0.4 Å of the sum of their covalent radii but not across four-membered rings, and their means are over the atoms. The mean bond length averages each kind of bond's median. The formation energy is from the elements' crystals and molecules, whose runs had their own cutoff and k-meshes, with no correction. The electrons' responses are plain r²SCAN's. The spectrum is of independent electrons on a finer mesh, with the empty bands raised by HSE06's shift. Tauc's line is fitted where α is 100,000 to 400,000 per cm. The index is at 1550 nm, from that spectrum alone. The index leaves out the defects' absorption, below the Tauc gap or under 0.25 eV in r²SCAN. A nearly gapless cell's index can be a fifth from the others'.", "check_against_measurements": {"summary": "Against measurements on chalcogenide films and glasses, this method's mean error, and its root-mean-square error in a change, were: density 3% low and 4% (32 cases, and 1 with no value); Young's modulus 14% low and 20% (32 cases); index 7% high and 11% (18 cases); dielectric constant κ 4% high and 24% (8 cases, and 2 with no value); Tauc gap 22% low and 29% (27 cases). Over amorphous materials of all sorts, they were 1% high and 2% for 50 bond lengths, and 1% high and 13% for 53 coordination numbers. Between like materials the Tauc gap did no better than predicting no change. There were too few cases to judge dielectric constant κ. No formation energy or thermal conductivity was compared.", "properties": {"density": {"bar": "met", "least_change_taken_as_resolved": "10%"}, "Young's modulus": {"bar": "missed, with an error in a change of 20%, against a bar of 13% and 44% for predicting no change", "least_change_taken_as_resolved": "22%"}, "refractive index": {"bar": "missed, with an error in a change of 11%, against a bar of 3.5% and 22% for predicting no change", "least_change_taken_as_resolved": "13%"}, "mean bond length": {"bar": "missed, with an error in a change of 2.7% among films, against a bar of 2% and 22% for predicting no change", "least_change_taken_as_resolved": "4%"}, "mean coordination number": {"bar": "missed, with an error in a change of 13% (15% among films), against a bar of 10% and 69% for predicting no change", "least_change_taken_as_resolved": "17%"}}, "failed": {"Tauc gap, between like materials": "an error in a change of 29%, against a bar of 9% and 24% for predicting no change"}}, "atoms_in_the_cell": {"As": 18, "Ge": 9, "Te": 73}, "density_g_per_cm3": 5.555, "youngs_modulus_gpa": 22.693, "mean_coordination": 2.38, "mean_bond_length_angstrom": 2.701, "formation_energy_ev_per_atom": 0.095, "bulk_modulus_gpa": 16.827, "shear_modulus_gpa": 8.897, "failures": [], "structure_from_the_learned_potential": {"cubic_cell_side_angstrom": 14.891, "positions_angstrom": {"As": [[11.746, 6.219, 5.174], [5.402, 3.608, 10.697], [13.146, 4.955, 12.866], [13.627, 11.047, 1.809], [12.212, 11.742, 13.169], [8.754, 2.581, 10.564], [2.619, 11.151, 5.444], [12.107, 2.729, 12.584], [6.52, 8.094, 4.239], [1.183, 13.093, 6.079], [5.071, 1.214, 11.398], [11.248, 2.631, 6.582], [2.338, 12.066, 3.104], [3.251, 8.793, 12.266], [13.509, 12.844, 0.094], [0.372, 2.09, 4.762], [11.265, 6.195, 13.965], [0.188, 13.017, 3.809]], "Ge": [[13.038, 6.237, 7.358], [6.253, 6.066, 7.641], [5.767, 10.831, 13.894], [2.399, 1.5, 6.133], [3.445, 3.884, 9.152], [9.503, 7.205, 8.018], [3.901, 12.283, 10.24], [0.701, 5.754, 4.642], [7.441, 0.556, 10.962]], "Te": [[14.387, 4.355, 0.248], [12.241, 3.761, 4.398], [11.093, 1.366, 0.949], [5.38, 1.419, 14.001], [12.853, 2.344, 10.092], [4.554, 12.791, 0.194], [4.767, 14.155, 8.508], [8.657, 5.211, 2.21], [12.608, 0.377, 6.59], [7.489, 7.405, 9.618], [0.594, 0.457, 2.702], [5.828, 10.786, 11.259], [4.057, 14.602, 5.125], [9.344, 9.417, 12.406], [3.883, 3.607, 6.598], [5.034, 8.399, 6.5], [6.207, 4.318, 14.234], [1.36, 2.547, 9.976], [11.207, 5.496, 9.091], [4.529, 8.586, 14.59], [2.628, 10.369, 8.948], [13.883, 9.733, 12.727], [10.456, 1.056, 9.344], [1.251, 10.202, 1.538], [5.254, 6.031, 3.317], [12.143, 9.213, 0.64], [12.851, 13.568, 11.386], [8.948, 11.551, 10.574], [1.533, 0.298, 8.319], [4.079, 0.892, 2.601], [11.682, 14.203, 4.097], [2.577, 6.357, 9.274], [13.95, 11.949, 7.201], [4.611, 6.813, 11.162], [2.554, 7.536, 4.362], [8.399, 6.076, 5.98], [11.055, 13.393, 1.005], [8.658, 14.094, 12.82], [0.607, 6.951, 0.438], [5.127, 9.943, 2.876], [6.408, 12.136, 3.943], [8.553, 7.852, 1.357], [8.415, 0.457, 3.757], [1.686, 3.805, 3.25], [8.751, 2.332, 5.833], [11.799, 11.563, 4.871], [1.994, 11.994, 13.785], [2.391, 3.813, 12.892], [3.694, 5.075, 0.192], [2.517, 13.886, 11.786], [8.316, 10.837, 14.627], [12.366, 8.064, 10.946], [7.012, 3.128, 8.655], [1.173, 7.104, 12.602], [10.823, 9.417, 7.376], [9.299, 5.385, 12.489], [13.724, 1.374, 14.262], [0.297, 4.756, 7.06], [13.944, 8.416, 8.596], [11.262, 4.712, 1.313], [7.216, 13.275, 1.543], [10.457, 9.204, 2.96], [8.285, 1.388, 14.537], [8.79, 10.736, 5.932], [6.384, 10.667, 7.349], [7.574, 13.978, 8.778], [7.113, 6.972, 13.457], [1.816, 1.322, 13.96], [0.682, 9.388, 5.534], [6.424, 2.315, 3.021], [0.319, 11.712, 9.748], [11.486, 11.947, 9.541], [13.609, 7.161, 3.655]]}}, "structure_relaxed_by_dft": {"cubic_cell_side_angstrom": 15.012, "positions_angstrom": {"As": [[11.819, 6.358, 5.254], [5.465, 3.408, 10.713], [13.175, 5.031, 12.758], [13.735, 11.389, 1.799], [12.358, 11.827, 13.194], [8.805, 2.506, 10.55], [2.616, 11.136, 5.576], [11.898, 2.876, 12.485], [6.464, 8.19, 4.314], [1.345, 13.181, 6.281], [5.198, 1.013, 11.478], [11.35, 2.687, 6.49], [2.274, 12.103, 3.252], [3.328, 8.684, 12.415], [13.591, 13.087, 14.978], [0.441, 2.131, 4.779], [11.434, 6.343, 13.98], [0.172, 13.16, 4.096]], "Ge": [[13.162, 6.374, 7.444], [6.248, 6.057, 7.784], [5.718, 10.919, 14.093], [2.443, 1.528, 6.192], [3.493, 3.844, 9.22], [9.514, 7.272, 8.181], [3.876, 12.363, 10.373], [0.67, 5.851, 4.674], [7.576, 0.404, 10.963]], "Te": [[14.498, 4.311, 14.985], [12.453, 3.943, 4.433], [11.432, 1.422, 1.055], [5.666, 1.377, 14.035], [12.824, 2.303, 10.094], [4.446, 12.853, 0.276], [4.766, 14.169, 8.584], [8.885, 5.332, 2.175], [12.655, 0.379, 6.474], [7.469, 7.425, 9.781], [0.725, 0.393, 2.828], [5.751, 10.822, 11.441], [4.115, 14.746, 5.191], [9.414, 9.504, 12.642], [3.872, 3.674, 6.651], [5.056, 8.4, 6.595], [6.519, 4.503, 14.399], [1.358, 2.637, 10.056], [11.338, 5.655, 9.236], [4.581, 8.587, 14.762], [2.551, 10.479, 9.139], [14.069, 9.865, 12.763], [10.475, 1.028, 9.185], [1.132, 10.284, 1.647], [5.132, 6.127, 3.47], [12.149, 9.556, 0.83], [12.81, 13.649, 11.306], [8.93, 11.5, 10.672], [1.53, 0.374, 8.397], [4.137, 0.96, 2.68], [11.779, 14.215, 3.993], [2.753, 6.37, 9.389], [14.155, 12.211, 7.401], [4.725, 6.686, 11.377], [2.476, 7.694, 4.413], [8.431, 6.083, 6.146], [11.148, 13.571, 0.891], [8.849, 14.076, 12.786], [0.466, 6.946, 0.333], [5.107, 10.092, 2.979], [6.449, 12.279, 4.028], [8.58, 7.931, 1.363], [8.679, 0.544, 3.487], [1.725, 3.901, 3.291], [8.904, 2.48, 5.547], [11.883, 11.487, 4.795], [1.954, 11.958, 14.027], [2.625, 3.617, 13.218], [3.945, 4.968, 0.338], [2.362, 13.934, 11.965], [8.266, 10.96, 14.845], [12.54, 8.124, 11.075], [7.06, 3.068, 8.645], [1.211, 7.024, 12.674], [10.887, 9.412, 7.418], [9.441, 5.392, 12.608], [13.443, 1.414, 14.105], [0.287, 4.862, 7.109], [14.159, 8.513, 8.672], [11.546, 4.872, 1.26], [7.168, 13.382, 1.58], [10.348, 9.824, 3.076], [8.458, 1.43, 14.275], [8.822, 10.767, 6.026], [6.452, 10.635, 7.469], [7.575, 13.973, 8.757], [7.328, 7.077, 13.613], [2.149, 1.126, 14.239], [0.547, 9.512, 5.631], [6.533, 2.349, 2.979], [0.257, 12.043, 9.988], [11.444, 11.862, 9.546], [13.676, 7.296, 3.72]]}}, "run_times": ["melt and quench on a learned NEP in LAMMPS, and an anneal on PET-MAD-S 1.6, 6 runs (100 atoms): 791 to 988 s each on 4 vCPUs (AMD EPYC).", "r²SCAN+rVV10 relaxation in VASP, 6 runs (100 atoms): 1,213 to 2,040 s each on 16 vCPUs (AMD EPYC, Intel Xeon).", "r²SCAN response to a field in VASP (100 atoms): 2,046 s on 16 vCPUs (Intel Xeon).", "r²SCAN+rVV10 force constants in VASP (100 atoms): 741 s on 16 vCPUs (Intel Xeon).", "r²SCAN+rVV10 elastic constants in VASP, 6 runs (100 atoms): 768 to 2,033 s each on 16 vCPUs (AMD EPYC, Intel Xeon).", "HSE06 levels in VASP, 4 runs (100 atoms): 177 to 304 s each on 16 vCPUs (AMD EPYC, Intel Xeon).", "r²SCAN optical spectrum in VASP, 4 runs (100 atoms): 569 to 805 s each on 16 vCPUs (AMD EPYC, Intel Xeon).", "r²SCAN response to a field in VASP, with no result, 3 runs: 109 to 120 s each on 16 vCPUs (AMD EPYC, Intel Xeon)."]}